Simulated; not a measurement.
{"guest": "Al", "face": "C49-TiSi₂(021)", "about": "Al in place of Ti, from the face inwards. That bears on whether it gathers at the face of a growing film of TiSi2, or is buried in it. The face was cut from the crystal with a = 3.54, b = 13.59, c = 3.57 Å, with Si outermost. By rev-vdW-DF2's static energies this ending would take up more Si even at the film's Si-poor limit, so the real face would probably be partly covered.", "method": "Plane-wave PAW DFT in VASP 6.6.1, with its usual datasets at 450 eV. rev-vdW-DF2 made the structures, from the proposals of the learned potential PET-MAD. RPBE, BEEF-vdW and r²SCAN+rVV10 are single points on those, with all lengths scaled to each one's own lattice. The face is an ideal one, in a small cell with no other defect, and energies are electronic unless they say otherwise. The slab is Ti24Si48, 11.8 Å thick with its lowest 24 atoms held, in a cell of 0.81 nm² by 25.3 Å. Its k-mesh is 2×2 shifted for structures and 4×4 shifted for energies, which are extrapolated from a Gaussian smearing of 0.2 eV, and have a dipole correction. The slab's runs have no spin, and each state was tested for a magnet from one start in rev-vdW-DF2. Against rev-vdW-DF2's, lengths are +0.8% in RPBE, -0.1% in BEEF-vdW, -0.4% in r²SCAN+rVV10. The guest is counted from solid Al, and the atom that it replaces from solid Ti, which needn't be in equilibrium with this compound.", "search": "One Ti atom was replaced in each of 4 of its planes. At each site, PET-MAD relaxed 32 starts up to 1.5 Å off the site, and DFT the lowest one or two that stayed within 2.4 Å of it and left the other atoms on theirs. Any structure in which whole planes of the film had slid was set aside, even if lower, since these values are for the unfaulted film. The guest may be lower between the atoms, on top of the face, or where a neighbour has filled the site, none of which is sought here, and nor is any barrier.", "known_errors": ["Our check against measurements, mostly quoted ones, had only lone atoms in pure metals, with no halogen and only two on a lattice site. It added the interstitials' zero-point energies. For the deepest H's energy against the enthalpy of solution in the bulk, in 14 cases (H), rev-vdW-DF2 was off by a mean 0.11 eV (24% of their mean size), and by 21% in the changes between them, which met our mark. The first figure is 42% in RPBE, 52% in BEEF-vdW and 23% in r²SCAN+rVV10. For the face's state against the deepest, beside the enthalpy of segregation, in 15 cases (C, S, Si and H), rev-vdW-DF2 was off by a mean 0.29 eV (23% of their mean size), and by 56% in the changes between them, which missed our mark. The first figure is 25% in RPBE, 25% in BEEF-vdW and 30% in r²SCAN+rVV10. Those on a lattice site were off by 0.70 eV (50%) and 0.75 eV (79%), against measurements that we had marked beforehand as weak.", "In random samples, the differences between a case's states and tops moved by a mean 0.01 eV (1% of their mean size) and at most 0.10 eV, in 174 cases, with two more k-points each way in rev-vdW-DF2. Lone atoms' formation energies then moved by a mean 0.01 eV (1% of their mean size) and at most 0.14 eV, in 171 cases. The Bader charges' grid wasn't tested.", "Our DFT code, a second code with its own datasets, differed on the energies between states and tops by a mean 0.02 eV (1% of their mean size) and at most 0.14 eV, in 122 cases, and in r²SCAN+rVV10 by a mean 0.02 eV (1% of their mean size) and at most 0.15 eV, in 122 cases. It didn't repeat the formation energies.", "On lattice sites, a larger slab moved those differences in rev-vdW-DF2 by a mean 0.11 eV (13% of their mean size) and at most 0.53 eV, in 18 cases, and the formation energies by a mean 0.09 eV (5% of their mean size) and at most 0.59 eV, in 20 cases.", "Between the atoms, a larger slab moved those differences in rev-vdW-DF2 by a mean 0.08 eV (4% of their mean size) and at most 0.37 eV, in 9 cases, and the formation energies by a mean 0.05 eV (4% of their mean size) and at most 0.20 eV, in 9 cases.", "With three times the starts, on the same potential, 1 of 119 states and 1 of 15 tops were new or over 0.05 eV lower."], "sites": [{"site_under_the_outermost_atoms_Å": 1.0, "the_guest_lies": "beside or over the vacancy, rather than in it", "formation_energy_eV": {"rev-vdW-DF2": 2.06, "RPBE": 2.07, "BEEF-vdW": 2.14, "r²SCAN+rVV10": 2.36, "range": "0.30 eV, 14% of their mean size", "signs": "agree"}, "energy_over_that_at_4.5_Å_eV": {"rev-vdW-DF2": -1.36, "RPBE": -1.24, "BEEF-vdW": -1.26, "r²SCAN+rVV10": -1.29, "range": "0.12 eV, 9% of their mean size", "signs": "agree"}, "in_rev-vdW-DF2": {"move_off_the_site_Å": 0.85, "height_over_the_clean_face's_outermost_atoms_Å": -0.24, "nearest_neighbours_Å": {"Si": [2.48, 2.56, 2.56, 2.88, 2.89]}, "bader_charge_e": 1.45, "largest_move_of_a_film_atom_Å": 0.19, "it_and_its_neighbours_Å": "Al 0.00 0.00 -0.24; Si -2.03 1.42 -0.25; Si 0.64 -2.47 0.02; Si 2.53 0.29 0.02; Si -2.31 -0.55 -1.88; Si -0.29 2.37 -1.88"}}, {"site_under_the_outermost_atoms_Å": 1.3, "the_guest_lies": "beside or over the vacancy, rather than in it", "formation_energy_eV": {"rev-vdW-DF2": 2.2, "RPBE": 2.16, "BEEF-vdW": 2.28, "r²SCAN+rVV10": 2.48, "range": "0.32 eV, 14% of their mean size", "signs": "agree"}, "energy_over_that_at_4.5_Å_eV": {"rev-vdW-DF2": -1.21, "RPBE": -1.14, "BEEF-vdW": -1.12, "r²SCAN+rVV10": -1.17, "range": "0.09 eV, 8% of their mean size", "signs": "agree"}, "in_rev-vdW-DF2": {"move_off_the_site_Å": 1.11, "height_over_the_clean_face's_outermost_atoms_Å": -0.2, "nearest_neighbours_Å": {"Si": [2.54, 2.55, 2.69, 2.7], "Ti": [3.1]}, "bader_charge_e": 1.3, "largest_move_of_a_film_atom_Å": 0.33, "it_and_its_neighbours_Å": "Al 0.00 0.00 -0.20; Si -0.06 2.52 0.13; Si -2.38 -0.86 0.13; Si 2.67 0.31 -0.33; Si 0.63 -2.62 -0.34; Ti -2.47 1.68 -1.02"}}, {"site_under_the_outermost_atoms_Å": 4.2, "the_guest_lies": "in the site", "formation_energy_eV": {"rev-vdW-DF2": 3.48, "RPBE": 3.36, "BEEF-vdW": 3.44, "r²SCAN+rVV10": 3.7, "range": "0.34 eV, 10% of their mean size", "signs": "agree"}, "energy_over_that_at_4.5_Å_eV": {"rev-vdW-DF2": 0.06, "RPBE": 0.05, "BEEF-vdW": 0.04, "r²SCAN+rVV10": 0.05, "range": "0.02 eV, of values near zero", "signs": "agree"}, "in_rev-vdW-DF2": {"move_off_the_site_Å": 0.1, "height_over_the_clean_face's_outermost_atoms_Å": -4.09, "nearest_neighbours_Å": {"Si": [2.57, 2.57, 2.61, 2.61, 2.71, 2.74, 2.74, 2.75, 2.87, 2.87], "Ti": [3.12]}, "bader_charge_e": 1.75, "largest_move_of_a_film_atom_Å": 0.07, "it_and_its_neighbours_Å": "Al 0.00 0.00 -4.09; Si -1.27 -1.32 -2.29; Si 0.78 1.66 -2.29; Si 0.08 -2.23 -5.44; Si 2.12 0.71 -5.44; Si -2.17 1.50 -3.46; Si -2.51 -0.44 -5.08; Si -0.48 2.51 -5.08; Si -0.77 0.54 -6.67; Si 0.62 -2.62 -3.09; Si 2.67 0.34 -3.09; Ti 1.23 -0.85 -1.36"}}, {"site_under_the_outermost_atoms_Å": 4.5, "the_guest_lies": "in the site", "formation_energy_eV": {"rev-vdW-DF2": 3.41, "RPBE": 3.3, "BEEF-vdW": 3.4, "r²SCAN+rVV10": 3.66, "range": "0.36 eV, 10% of their mean size", "signs": "agree"}, "in_rev-vdW-DF2": {"move_off_the_site_Å": 0.17, "height_over_the_clean_face's_outermost_atoms_Å": -4.31, "nearest_neighbours_Å": {"Si": [2.55, 2.55, 2.69, 2.69, 2.69, 2.69, 2.7, 2.8, 2.81, 2.81]}, "bader_charge_e": 1.72, "largest_move_of_a_film_atom_Å": 0.17, "it_and_its_neighbours_Å": "Al 0.00 0.00 -4.31; Si -2.07 -0.80 -3.08; Si 0.02 2.22 -3.08; Si 0.47 -2.51 -3.48; Si 2.52 0.45 -3.48; Si -0.69 -1.67 -6.31; Si 1.31 1.24 -6.31; Si 2.13 -1.47 -5.10; Si 0.75 -0.52 -1.67; Si -0.51 2.53 -5.43; Si -2.54 -0.42 -5.43"}}], "doubts": ["Some of these results are doubtful; see the notes after them."], "notes_on_the_results": {"doubts": ["The state at 4.5 Å isn't the lowest that was found. A structure with one of the film's atoms moved by over 1.5 Å lies 0.34 eV lower, in rev-vdW-DF2 on the structures' mesh, and such structures weren't sought for themselves."]}, "run_times": ["rev-vdW-DF2 single points on a crystal at several volumes in VASP, 3 runs (1 to 6 atoms): 364 to 1,139 s each on 16 vCPUs (AMD EPYC).", "RPBE single points on a crystal at several volumes in VASP, 3 runs (1 to 6 atoms): 19 to 303 s each on 16 vCPUs (AMD EPYC, Intel Xeon).", "BEEF-vdW single points on a crystal at several volumes in VASP, 3 runs (1 to 6 atoms): 347 to 1,017 s each on 16 vCPUs (AMD EPYC).", "r²SCAN+rVV10 single points on a crystal at several volumes in VASP, 3 runs (1 to 6 atoms): 100 to 1,072 s each on 16 vCPUs (AMD EPYC).", "a search with the learned potential PET-MAD, 5 runs (72 atoms): 45 to 78 s each on 16 vCPUs (AMD EPYC).", "rev-vdW-DF2 relaxation of a slab in VASP, with the learned potential PET-MAD choosing the steps, 8 runs (72 atoms): 451 to 1,829 s each on 16 vCPUs (AMD EPYC, Intel Xeon).", "rev-vdW-DF2 single point on a slab in VASP, with Bader's charges by critic2, 6 runs (72 atoms): 868 to 1,322 s each on 16 vCPUs (AMD EPYC, Intel Xeon).", "RPBE, BEEF-vdW and r²SCAN+rVV10 single points on a slab in VASP, 5 runs (72 atoms): 3,182 to 4,590 s each on 16 vCPUs (AMD EPYC, Intel Xeon).", "rev-vdW-DF2 test for spin in VASP, 5 runs (72 atoms): 732 to 2,613 s each on 16 vCPUs (AMD EPYC, Intel Xeon)."]}